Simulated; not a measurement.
{"formula": "TaIrTe4", "space_group": "Pmn2_1", "property": "dilute substitutional solute", "of": {"solute": "Sr"}, "method": {"name": "r²SCAN+rVV10 supercell, relaxed in a fixed cell and corrected for its strain", "program": "dft", "known_error": "In pure non-magnetic metals, plain r²SCAN missed 22 measured heats of solution by 0.13 eV on average and up to 0.5, 32 changes of volume by 0.6 Å³ and up to 3.8, with transition metals' the worst, and 18 bindings with a vacancy by 0.07 eV and up to 0.2, and all three heats at saturation were 0.3 to 0.7 eV too high; no compound was checked."}, "notes": ["One atom of Sr took the place of one of Te or Ta or Ir in a supercell of 72 atoms that repeats every 11.4 Å, and the atoms were relaxed in the fixed cell. Each of 12 unlike sites was calculated.", "An element's sites are numbered in the order in which the structure lists them.", "The values leave out spin–orbit coupling."], "caution": "Some of these results are doubtful; see the notes after them.", "values": {"replaces": "Te", "site": ["Te", "2a", 0, 0.8459, 0.0943], "heat_of_solution_from_its_element_eV": -1.69, "chemical_potential_of_the_replaced_atom_for_that_heat_from_its_element_eV": -0.25, "heat_of_solution_at_saturation_eV": 2.15, "change_of_volume_Å3_per_solute_atom": -1.6}, "structure": {"cell": {"a": 3.805, "b": 12.533, "c": 13.454}, "sites": [["Ir", "2a", 0, 0.0349, 0], ["Ir", "2a", 0, 0.2537, 0.4928], ["Ta", "2a", 0, 0.5543, 0.0045], ["Ta", "2a", 0, 0.7699, 0.4914], ["Te", "2a", 0, 0.0644, 0.398], ["Te", "2a", 0, 0.1773, 0.8506], ["Te", "2a", 0, 0.3489, 0.1055], ["Te", "2a", 0, 0.3936, 0.6454], ["Te", "2a", 0, 0.5649, 0.3923], ["Te", "2a", 0, 0.694, 0.857], ["Te", "2a", 0, 0.8459, 0.0943], ["Te", "2a", 0, 0.9134, 0.6358]], "relaxed_in": "r²SCAN+rVV10", "starting_structure": "a calculated one from the Materials Project"}, "ground_state": {"method": "r²SCAN+rVV10", "program": "dft", "energy_above_hull_meV_per_atom": 0, "magnetic_order": "none"}, "notes_on_the_results": {"notes": ["Its heat of solution on Te7 is −1.69 eV, counted from fcc Sr (space group Fm-3m, ferromagnetic in r²SCAN+rVV10, unlike the real metal; the moments lower that metal by about 8 meV per Sr atom), so dissolving it gives off heat. That is for the growth of the host that favours the solute most, with a chemical potential, counted from the element at 0 K, of −0.25 eV for Te, in equilibrium with solid TaTe₂ from the Materials Project and solid TaIr₃ from the Materials Project. The heat would be −1.64 eV on Te1, −1.58 eV on Ta2, −1.43 eV on Ta1, −0.79 eV on Te6, −0.60 eV on Ir1, −0.48 eV on Ir2, −0.46 eV on Te8, −0.24 eV on Te4, −0.20 eV on Te2, −0.13 eV on Te5 and −0.05 eV on Te3, in the growth that favours each. So those differences needn't be site preferences. The Sr prefers the site of Te7 to that of Ta2 by 0.66 eV where the host is grown poorest in Te, and the site of Ta2 to that of Te7 by 0.11 eV where it is poorest in Ta or Ir. At saturation the heat on Te7 is 2.15 eV, with chemical potentials, counted from the elements at 0 K, of −3.83 eV for Sr and −0.25 eV for Te, in equilibrium with solid TaTe₂ from the Materials Project, solid SrTe from the Materials Project and solid TaIr₃ from the Materials Project. The higher the heat at saturation, the less dissolves.", "With the Sr on Te7, relaxing moves the nearest atoms: 3 Ir by 0.20 Å outwards on average. The Sr ends 0.58 Å off the site, and as nearest neighbours has 3 Ir at 3.18 Å and 8 Te at 3.48 to 3.71 Å. By the cell's stress and the host's bulk modulus, each atom of Sr would shrink the crystal by 1.6 Å³, or 6% of a mean atom's volume. This state has no moments, and no run started with one on the solute.", "On Te1 the Sr would change the volume by −2.1 Å³, ends 0.54 Å off the site, and has 3 Ir at 3.16 to 3.21 Å and 8 Te at 3.54 to 3.71 Å. On Ta2 it would change the volume by +12.6 Å³, and has 6 Te at 3.02 to 3.09 Å and 2 Ir at 3.48 Å. On Ta1 it would change the volume by +13.5 Å³, and has 6 Te at 3.03 to 3.07 Å and 2 Ir at 3.44 Å. On Te6 it would change the volume by −2.9 Å³, ends 0.83 Å off the site, and has 7 Te at 3.33 to 3.87 Å, 2 Ir at 3.34 Å and 1 Ta at 3.40 Å. On Ir1 it would change the volume by +14.7 Å³, ends 0.70 Å off the site, and has 6 Te at 2.93 to 3.13 Å.", "No site between the atoms was calculated. Each cell was relaxed again after the Sr had been pushed 0.3 Å off its place, so that no symmetry could hold it. That gained no more than 0.02 eV. A lower form may still have been missed. Zero-point motion and the entropy of vibrations are left out.", "Only the neutral solute was calculated. The host's bands only touch or overlap slightly, so the real crystal may have a gap, and a charged solute may then cost less.", "The remaining notes are on the crystal's structure and ground state.", "The ground state's bands, in r²SCAN+rVV10, touch or overlap only slightly, and that functional can close a real gap."]}, "run_times": {"this_property": ["Choice of a supercell: 1 s on 16 vCPUs (AMD EPYC).", "r²SCAN+rVV10 single point, 28 runs: from 55 s (24 atoms, 288 k-points) to 26 min (72 atoms, 96 k-points, spin-polarised) on 16 vCPUs, summing to 2.7 h.", "r²SCAN+rVV10 relaxation in a fixed cell, 38 runs (72 atoms, 8 k-points): from 51 s (5 steps) to 8.1 min (spin-polarised, 7 steps) on 16 vCPUs (Intel Xeon), summing to 86 min.", "Together these used 66 vCPU-hours.", "Its runs, timed or not, include those on the perfect crystal, but not any shared ones behind its elements' energies and its competing phases."]}}